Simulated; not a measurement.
{"formula": "ZrGeO4", "space_group": "I4_1/a", "property": "relaxed structure and ground state", "method": {"name": "r²SCAN", "program": "VASP 6.6.1", "in_general": "The crystal is relaxed with density functional theory in VASP, a plane-wave PAW code, using r²SCAN, a meta-GGA functional, with spin. DFT starts from a learned potential's guess (PET-MAD or PET-OMat) where that lies near the starting structure, and from the starting structure too where the guess goes far. A few collinear magnetic orders are tried wherever a moment survives, and the relaxation keeps the starting symmetry unless such an order lowers it. All this is at 0 K, for perfectly ordered crystals, without zero-point energy, spin–orbit coupling, a Hubbard U or long-range dispersion forces. VASP gives the energies, forces and stresses, and our own optimiser moves the atoms and the cell, with the stress corrected for the finite cutoff."}, "structure": {"origin_choice": 2, "cell": {"a": 4.878, "c": 10.6}, "sites": [["Zr", "4a", 0, 0.25, 0.125], ["Ge", "4b", 0, 0.25, 0.625], ["O", "16f", 0.1727, 0.0168, 0.2932]], "relaxed_in": "r²SCAN", "starting_structure": "a measured one from the Crystallography Open Database", "before_relaxation": {"space_group": "I4_1/a", "origin_choice": 2, "cell": {"a": 4.866, "c": 10.55}, "sites": [["Zr", "4a", 0, 0.25, 0.125], ["Ge", "4b", 0, 0.25, 0.625], ["O", "16f", 0.1726, 0.0164, 0.2928]]}}, "values": {"volume_Å3_per_atom": 10.51, "density_g_per_cm3": 6.0, "formation_energy_eV_per_atom": -2.796, "cohesive_energy_eV_per_atom": 6.26, "band_gap_eV": 4.54, "least_direct_gap_eV": 4.67, "magnetic_order": "none"}, "measured": ["Measured at an unlisted temperature: a = 4.866 Å and c = 10.550 Å (Ennaciri et al., Materials Research Bulletin 19, 793, 1984; COD 1542115). The relaxed volume is 1.0% larger. In the measured cell, the relaxed fractional coordinates put every atom within 0.01 Å of its measured place."], "notes_on_the_results": {"notes": ["Relaxed ZrGeO₄: space group I4_1/a, 12 atoms in the primitive cell, 10.51 Å³ per atom, 6.00 g/cm³", "Neighbours: Zr has 8 O (4 at 2.14 and 4 at 2.28 Å) [ZrO₈ triangular dodecahedron]. Ge has 4 O at 1.78 Å [GeO₄ tetrahedron, angles 104 to 122°]. O has 1 Ge at 1.78 Å and 2 Zr at 2.14 and 2.28 Å. The shortest Zr–Ge distance is 3.45 Å, Zr–Zr 3.60 Å and Ge–Ge 3.60 Å.", "Formation energy: −2.796 eV per atom, from ω-Zr (space group P6/mmm, lower in r²SCAN than its usual form), Ge (space group Fd-3m) and O₂ molecules.", "Magnetism: no moments survive from a start with parallel spins.", "Band gap (r²SCAN): 4.54 eV, indirect, from Γ to a point near k = (0.57, 0.15, 0.04). The least direct gap is 4.67 eV, at a point near k = (0.58, 0.11, 0.06). Here k is in the reciprocal axes of the conventional cell."]}, "run_times": {"this_calculation": ["VASP, r²SCAN single point, 2 runs (12 atoms): 83 s (36 k-points, spin-polarised, light settings) and 2.6 min (144 k-points) on 4 vCPUs (AMD EPYC).", "The learned potential PET-OMat, finite-difference Hessian to precondition DFT's relaxation (12 atoms): 8 s on 4 vCPUs (AMD EPYC).", "VASP, r²SCAN relaxation (12 atoms, 36 k-points, 2 steps): 3.5 min on 4 vCPUs (AMD EPYC).", "VASP, r²SCAN single point with band energies (12 atoms, 75 k-points, bands at 130 k-points): 5.5 min on 4 vCPUs (AMD EPYC).", "Together these used 52 vCPU-minutes."]}}